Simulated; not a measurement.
{"formula": "BaTiV2O8", "space_group": "P-3m1", "property": "effective masses", "method": {"name": "r²SCAN without spin–orbit coupling or phonons, as the bare bands' conductivity masses, averaged over each edge's carriers at 300 K", "program": "The DFT code and BoltzTraP2 26.3.1", "known_error": "In our tests against HSE06 with spin–orbit coupling, r²SCAN's mean masses were 8% off for the electrons of 12 semiconductors and 13% off for the holes of nine, which were mostly too light."}, "notes": ["A carrier's mass is the harmonic mean over directions.", "The distance to the next band is the least at one k-point, among the states within 0.1 eV of the edge.", "Values are capped at 50 mₑ. A heavier mass is only rough, and the interpolation's noise can make it far too light.", "The remaining notes are on the crystal's structure and ground state.", "In our tests on thirteen oxides of pentavalent V, the gap in r²SCAN was from 13% narrower than the measured one to 30% wider, and more often wider."], "structure": {"cell": {"a": 5.505, "c": 7.115}, "sites": [["Ba", "1a", 0, 0, 0], ["Ti", "1b", 0, 0, 0.5], ["V", "2d", "1/3", "2/3", 0.2603], ["O", "2d", "1/3", "2/3", 0.029], ["O", "6i", 0.1607, 0.8393, 0.3331]], "relaxed_in": "r²SCAN", "starting_structure": "a calculated one, made by putting other elements into a structure from the Materials Project or the Crystallography Open Database and relaxing it with the learned potential PET-OMat"}, "values": {"electron_mass_mₑ": 1.4, "electron_masses_by_direction_mₑ": {"in the ab plane": 1.1, "along c": 3.7}, "electron_density_of_states_mass_mₑ": 2.3, "effective_density_of_conduction_states_at_300_K_per_cm3": 8.8e+19, "conduction_bottom_at": "Γ", "distance_to_the_next_conduction_band_eV": 0.0, "hole_mass_mₑ": 2.2, "hole_masses_by_direction_mₑ": {"in the ab plane": 1.5, "along c": "over 50"}, "hole_density_of_states_mass_mₑ": 4.0, "effective_density_of_valence_states_at_300_K_per_cm3": 2e+20, "valence_top_at": "Γ", "distance_to_the_next_valence_band_eV": 0.2}, "ground_state": {"method": "r²SCAN", "program": "dft", "energy_above_hull_meV_per_atom": 0, "magnetic_order": "none"}, "notes_on_the_results": {"notes": ["Two bands meet at the conduction bottom.", "Holes, whose edge lies at Γ: 1.47 mₑ in the ab plane and 600 along c, with a harmonic mean of 2.20. Their density-of-states mass, with all bands and valleys, is 4.03 mₑ. At the edge's own wavevector, the next band lies 0.39 eV lower. Among the states within 0.1 eV of the edge, that vertical distance falls to about 0.20 eV."]}, "run_times": {"this_property": ["r²SCAN single point with band energies (12 atoms, 4×4×4 k-mesh, bands at 38 k-points): 13 s on 4 vCPUs (AMD EPYC).", "r²SCAN single point with band energies, 4 runs (12 atoms, 4×4×4 k-mesh): from 7 s (bands at 179 k-points) to 12 s (bands at 135 k-points) on 16 vCPUs (AMD EPYC), summing to 40 s.", "BoltzTraP2, band interpolation and Boltzmann transport (12 atoms, 6 bands, 332 irreducible k-points): 6 s on 4 vCPUs (Intel Xeon).", "Together these used 12 vCPU-minutes."]}}